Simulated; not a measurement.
{"material": "Fm-3m SrF₂(110) on Pm-3m FeCo(110)", "what": "A dielectric film's permittivity, and the inverse capacitance of its ideal interface, calculated in r²SCAN+rVV10", "check_against_measurements": "The interface capacitance from this method failed its check against measurements, so it is only an ideal, abrupt interface's and shouldn't be taken for a real device's. On six measured capacitors it did worse than guessing, being about 60 m²/F too low for two of amorphous Al₂O₃, for which sapphire stood in, and from 7 too low to 9 too high for the others. The permittivities were far better than guessing, but also missed the bars that were set beforehand: the static one through a few crystals with soft modes, and the electronic one narrowly.", "cell": {"method": "Both lattices are from r²SCAN+rVV10 in VASP, and the electrode is strained to fit the film. This is the pair's smallest fit, whose faces needn't be those that would grow. The learned potential PET-MAD, with D3's dispersion, relaxed 32 placings and chose the endings and how the two lie. The potential has no spin, so it held the electrode rigid, with stand-ins for any Fe or Co. r²SCAN+rVV10 in our DFT code then relaxed the stack to 0.01 eV/Å, within any symmetry that it nearly had, and with the electrode's last 3 Å held where that potential left it. In DFT the electrode started as a ferromagnet. It wasn't searched for unstable modes, and nothing tests whether the two would react.", "film": {"bulk_lattice_lengths_A": [5.774, 5.774, 5.774], "atoms": 33, "thickness_between_outer_atoms_A": 20.4, "plane_at_the_interface_before_relaxing": "1 Sr and 2 F"}, "electrode": {"bulk_lattice_lengths_A": [2.828, 2.828, 2.828], "atoms": 20, "thickness_between_outer_atoms_A": 8.0, "plane_at_the_interface_before_relaxing": "2 Fe and 2 Co", "strain_in_the_plane": "+2.1% and +2.1%"}, "shortest_distance_across": "2.32 Å, from the electrode's Fe to the film's F"}, "definitions": "The permittivity is along the film's normal. For a film of thickness t, 1/C per area is t/(ε ε₀) plus this one interface's inverse capacitance, and a capacitor's other interface adds its own. t counts from where the film would begin if all its atoms had the density of its middle, and each Å by which that plane is moved into the film adds 11.29/ε m²/F. A negative value only means that the film acts thinner than t. The added oxide thickness is the same quantity in Å of SiO₂. The electrode's imperfect screening is included. A small part of that, the Fermi level's rise within its bands, was worked out from its levels outside the program. Here t counts from 1.35 Å above the electrode's highest atom. Our DFT code's own output counts t from the input's dielectric_boundary, midway between the two sides, and lacks that small part, so it prints another value.", "with_relaxed_ions": {"method": "r²SCAN+rVV10, on 7×5 k-points with 0.15 eV of Gaussian smearing. A charged sheet over the film draws in 3×10¹² electrons per cm², and the values come from a straight line through the potential's change in the film. The ions relax in its field, at 0 K, with the film free along its normal and in shear but clamped in its plane. Constant forces cancel those that the first relaxation left.", "program": "Our DFT code (PAW, 500 eV)", "known_error": "The permittivity was a median of 4% from measurements at room temperature, on 39 crystals, but four of the five measured above 30 came out 18 to 110% too high. The inverse capacitance failed its check, and in trials on about 40 stacks a thicker film, a tighter relaxation or an electrode's finer k-mesh moved it by up to 0.8 m²/F, but for one that then fell into another structure.", "moment_of_the_cell_bohr_magnetons": 47.4, "errors_from_the_lines_bend_and_any_leak_alone": {"permittivity": 0.01, "inverse_capacitance_m2_per_F": 0.03}, "static_permittivity": 6.39, "inverse_interface_capacitance_m2_per_F": -2.9, "added_oxide_thickness_A": -1.0}, "with_frozen_ions": {"method": "r²SCAN+rVV10, on 7×5 k-points with 0.15 eV of Gaussian smearing. A charged sheet over the film draws in 3×10¹² electrons per cm², and the values come from a straight line through the potential's change in the film. The ions are frozen.", "program": "Our DFT code (PAW, 500 eV)", "known_error": "The permittivity was 5% too high on average, against 36 measured crystals. This inverse capacitance wasn't compared with measurements. A k-mesh twice as fine moved it by up to 0.3 m²/F on ten electrodes. VASP repeated it within 0.5 on five of the six stacks that had a value in both codes.", "moment_of_the_cell_bohr_magnetons": 47.4, "errors_from_the_lines_bend_and_any_leak_alone": {"permittivity": 0.001, "inverse_capacitance_m2_per_F": 0.04}, "electronic_permittivity": 2.18, "inverse_interface_capacitance_m2_per_F": -0.3, "added_oxide_thickness_A": -0.1}, "bulk_crystal": {"method": "The dielectric response of the film's bulk crystal in r²SCAN+rVV10, along the film's normal, at 0 K and in a fixed cell", "program": "our DFT code", "known_error": "Against measurements, the electronic value was 5% too high on average (41 crystals). The static one was a median of 5% off (43), but up to 60% too high where a mode is soft, and over three times too high in rutile.", "pressure_at_this_lattice_GPa": -0.4, "static_permittivity": 6.49, "electronic_permittivity": 2.18}, "structure": {"about": "As relaxed above. The first 33 atoms are the film's.", "cell_in_the_plane_A": [[4.083, 0.0], [0.0, 5.774]], "symbols": "Sr F F Sr F F Sr F F Sr F F Sr F F Sr F F Sr F F Sr F F Sr F F Sr F F Sr F F Fe Co Fe Co Fe Co Fe Co Fe Co Fe Co Fe Co Fe Co Fe Co Fe Co", "positions_A": "4.08 5.78 36.55; 2.04 1.37 36.68; 2.04 4.41 36.68; 2.04 2.89 34.73; 0.00 4.33 34.64; 0.00 1.45 34.64; 4.08 0.00 32.60; 2.04 1.45 32.64; 2.04 4.33 32.64; 2.04 2.89 30.60; 0.00 4.33 30.59; 0.00 1.45 30.59; 0.00 0.00 28.55; 2.04 1.44 28.56; 2.04 4.34 28.56; 2.04 2.89 26.52; 0.00 4.33 26.52; 0.00 1.45 26.52; 0.00 0.00 24.49; 2.04 1.44 24.49; 2.04 4.34 24.49; 2.04 2.89 22.45; 0.00 4.33 22.46; 0.00 1.45 22.46; 0.00 0.00 20.45; 2.04 1.45 20.41; 2.04 4.33 20.41; 2.04 2.89 18.33; 0.00 4.31 18.43; 0.00 1.47 18.43; 0.00 0.00 16.51; 2.04 1.42 16.31; 2.04 4.36 16.31; 2.04 4.33 6.00; 0.00 0.00 6.00; 0.00 4.33 7.95; 2.04 0.00 7.95; 2.04 4.33 9.95; 0.00 0.00 9.92; 0.00 4.31 11.89; 2.04 0.00 11.91; 2.04 4.37 13.99; 0.00 0.00 13.66; 2.04 1.45 6.00; 0.00 2.89 6.00; 0.00 1.45 7.95; 2.04 2.89 7.95; 2.04 1.45 9.95; 0.00 2.89 9.91; 0.00 1.47 11.89; 2.04 2.89 11.93; 2.04 1.41 13.99; 0.00 2.89 13.76"}, "run_times": ["structure search with the learned potential PET-MAD and D3 (53 atoms): 144 s on 16 vCPUs (AMD EPYC).", "r²SCAN+rVV10 relaxation of the stack in our DFT code (53 atoms): 276 s on 16 vCPUs (AMD EPYC).", "r²SCAN+rVV10 gating of the stack with frozen ions in our DFT code (53 atoms): 324 s on 16 vCPUs (AMD EPYC).", "r²SCAN+rVV10 gating of the stack with relaxed ions in our DFT code (53 atoms): 1,142 s on 16 vCPUs (AMD EPYC).", "r²SCAN+rVV10 dielectric response of the bulk crystal in our DFT code (3 atoms): 11 s on 16 vCPUs (AMD EPYC)."]}